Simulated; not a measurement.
{"formula": "HfRh3", "space_group": "Pm-3m", "property": "sound speeds, the Debye temperature, and rough estimates of the thermal conductivity", "method": {"name": "Christoffel's equation for sound, starting from the crystal as relaxed in AM05", "program": "VASP 6.6.1", "run_in": "AM05", "by_quantity": ["Debye temperature, longitudinal speed of sound, transverse speed of sound: AM05, from the elastic constants"], "in_general": "The elastic constants, from strained cells in the ground state's own method, give the speeds and the Debye temperature. Cahill's model gives the conductivity of a glass, and Slack's formula a rough one for the crystal, with no scattering calculated and the anharmonicity guessed from Poisson's ratio. In our test on 51 measured crystals, with r²SCAN's elastic constants, Slack's was typically off by a factor of 2.6, either way. The ground state's own program gives the stresses. Our own scripts fit the elastic constants to them, and apply the published formulas."}, "structure": {"cell": {"a": 3.886}, "sites": [["Hf", "1a", 0, 0, 0], ["Rh", "3c", 0, 0.5, 0.5]], "relaxed_in": "AM05", "starting_structure": "a measured one from the Crystallography Open Database"}, "values": {"longitudinal_sound_speed_of_a_polycrystal_in_km/s": 5.54, "shear_sound_speed_of_a_polycrystal_in_km/s": 3.07, "Debye_mean_of_the_sound_speeds_in_km/s": 3.39, "highest_sound_speed_in_any_direction_in_km/s": 5.9, "lowest_sound_speed_in_any_direction_in_km/s": 2.49, "acoustic_impedance_of_a_polycrystal_in_MRayl": 76.3, "Debye_temperature_from_the_elastic_constants_in_K": 412, "least_lattice_thermal_conductivity_at_300_K_by_Cahill's_model_in_W/(m_K)": 0.96, "lattice_thermal_conductivity_at_300_K_by_Slack's_formula_in_W/(m_K)": null}, "notes_on_the_results": {"notes": ["Sound, from the elastic constants by VASP's AM05: in a polycrystal 5.54 km/s lengthwise and 3.07 in shear, from a bulk modulus of 250 GPa, a shear modulus of 130 GPa and a density of 13.78 g/cm³. Its acoustic impedance is 76.3 MRayl.", "The three waves' speeds in km/s are 5.13, 3.54 and 3.54 along a. Over all directions they range from 2.49 to 5.90.", "Debye temperature: 412 K, from a mean speed of 3.39 km/s, which is over the single crystal's directions and weights the slowest waves most.", "Cahill's model gives 0.96 W/(m K) at 300 K for the conductivity that its lattice would have as a glass, which is roughly the least that it could have.", "In AM05 it is a metal, whose electrons carry and scatter heat, so Slack's estimate is left out."]}, "run_times": {"this_calculation": ["The learned potential PET-OMat, finite-difference Hessian to precondition DFT's relaxation, 2 runs (4 atoms): 1 s each on 4 vCPUs (AMD EPYC).", "VASP, AM05 relaxation in a fixed cell for the elastic constants, 2 runs (4 atoms, 19×19×19 k-mesh, 1 step): 3.3 to 4.7 min each on 16 vCPUs.", "Together these used 2.1 vCPU-hours."]}}